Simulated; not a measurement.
{"formula": "LaNiSi3", "space_group": "Cmmm", "property": "optical response and colour of a metal", "method": {"name": "r²SCAN", "program": "dft", "known_error": "In our tests on 21 metals, its reflectance near 633 nm missed the measured one by 4 percentage points in the median, but by 19 to 28 in copper, TiN and AuAl₂, and in an earlier test by 38 in VN."}, "notes": ["The spectrum is that of independent particles, without local fields or spin–orbit coupling. The free electrons' damping isn't calculated, but taken as 0.1 eV. The transitions between bands are smeared by 0.1 eV, and their lifetimes, which would smooth peaks and dips, are left out.", "A reflectance is a flat surface's at normal incidence, and the colour is that of its mirror reflection in daylight. They and ε are means over polarisations. The film is free-standing and has that mean ε, and the sunlight is AM1.5G. The sphere is far smaller than the wavelength, and a value for a range is a mean over photon energy.", "r²SCAN misplaces the f levels of La, so the transitions from or to them are unreliable.", "The lowest plasmon is taken as the first energy at which ε₁ rises through zero with an ε₂ under 2, or under 5 if that zero is sharp. The strongest peak of energy loss can lie far higher. Over 8 eV ε₁ often grazes zero, so the plasmon can be many eV wide, and another zero could have counted. Its energy hasn't been tested against measurement."], "caution": "The crystal's structure or ground state is in some doubt; see the notes after the results.", "values": {"unscreened_plasma_energy_of_free_electrons_eV": 3.64, "least_unscreened_plasma_energy_over_polarisations_eV": 2.3, "polarisation_of_plasmon_and_onset": "along a", "lowest_plasmon_eV": 15.43, "interband_onset_eV": null, "reflectance_percent": {"450 nm": 45, "550 nm": 51, "633 nm": 53, "650 nm": 53}, "permittivity_at_633_nm": {"ε1": 2.4, "ε2": 21}, "interband_ε2": {"0.5 eV": 37, "0.75 eV": 26, "1 eV": 22, "1.25 eV": 23, "1.5 eV": 24, "2 eV": 20, "3 eV": 13, "5 eV": 12}, "colour_CIELAB": {"L*": 77, "a*": 0, "b*": 6, "C*": 6}, "sunlight_absorbed_by_an_opaque_piece_percent": 47, "daylight_through_a_10_nm_film_percent": 26, "width_of_hyperbolic_range_eV": 0.0, "absorption_of_a_small_sphere_in_water_um2_per_um3": {"400 to 700 nm": 14, "700 to 1350 nm": 4.8}, "mean_interband_ε2_from_800_to_2500_nm": 25}, "structure": {"cell": {"a": 4.04, "b": 21.477, "c": 4.121}, "sites": [["La", "4i", 0, 0.1673, 0], ["Ni", "4j", 0, 0.3937, 0.5], ["Si", "4i", 0, 0.4453, 0], ["Si", "4j", 0, 0.0548, 0.5], ["Si", "4j", 0, 0.2825, 0.5]], "relaxed_in": "r²SCAN", "starting_structure": "a calculated one from the Alexandria database"}, "ground_state": {"method": "r²SCAN", "program": "dft", "energy_above_hull_meV_per_atom": 32, "magnetic_order": "none"}, "notes_on_the_results": {"notes": ["The free electrons' plasma energy is 3.64 eV (4.4 along a, 2.3 along b and 3.9 along c). The plasmon is given for light polarised along a, where the crystal conducts best. That polarisation's ε₁ first rises through zero at 1.01 eV, but with an ε₂ of 25 that is too damped to count as a plasmon. The lowest zero that is sharp, or has little loss, is the plasmon at 15.43 eV.", "For light polarised along a, the ε₂ of the transitions between bands is already over 1 at 0.3 eV, the lowest energy that is looked at, so no onset is given. A clear window, in which it stays under 1 just above the plasmon, is looked for only where the plasmon lies under 5 eV.", "At 633 nm, by axis, ε is 0.98 + 21i along a, 9.6 + 17i along b and −3.3 + 24i along c. Depending on the polarisation, it reflects 54% along a, 46% along b and 59% along c, a contrast of 13 points.", "The absorption of a small sphere of it in water has no strong, clear peak between 0.5 and 5 eV, but rises to 46 μm² per μm³ by 5 eV. The sphere's plasmon needs ε₁ near −3.5 and a small ε₂.", "From 1.77 eV to 2.81 eV, ε₁ is negative for one polarisation and positive for another, and that is the widest of several such stretches. But to count as hyperbolic it has to be larger in size than ε₂ in both, and no such range is 0.05 eV wide. Within that stretch it comes nearest at 2.40 eV, where ε is 1.6 + 16i along a, 8.6 + 17i along b and −4.7 + 15i along c.", "The remaining notes are on the crystal's structure and ground state.", "Another structure of this formula, one built by analogy with a form of LaCoSi₃, in space group I4mm, lies 30 meV per atom below the crystal."]}, "run_times": {"this_property": ["r²SCAN single point with independent-particle optics (10 atoms, 432 k-points, 129 bands, k·p interpolation between the k-points): 3.0 min on 4 vCPUs (Intel Xeon)."]}}